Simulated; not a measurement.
{"formula": "CsPbHgBr3", "space_group": "C2/m", "property": "orbital make-up of the electronic states", "method": {"name": "r²SCAN+rVV10, with Löwdin's projections of the states", "program": "our DFT code", "known_error": "In our tests on 61 crystals, our DFT code and VASP agreed within 0.05 eV on a centre and 1 point on a share nine times in ten, but another choice of orbitals often changes a share by 10 to 60% of itself, and typically moves a centre by 0.1 eV, or by 0.3 for an early metal's d and 0.7 for a metal's p."}, "notes": ["Our DFT code projects the states on free atoms' orbitals, made orthogonal by Löwdin's method, and our own script averages over energy, so counts and shares are approximate.", "A shell's centre is the mean energy of the middle 80% of its filled states, over all its element's atoms, and its marks are the means around their 10% and 90% points. Its count includes its share of the bonds, so a formally empty shell has one too.", "Energies are from the valence-band top, and states are counted down to −17 eV. A shell may have gaps between its marks, so its centre is a mean and needn't be a level. Weight in a distant band can pull a mark far out, and the centre too.", "The shares of the highest filled and the lowest empty state are means over any states that are degenerate with them. Those within 0.3 eV can differ, since a flatter band nearby can outweigh that state.", "The empty d shell of Cs isn't projected on, so the other atoms' shares take in part of that weight.", "These states are calculated without spin–orbit coupling, which would split Br 4p, Cs 5p, Hg 5d and Pb 6p.", "The remaining notes are on the crystal's structure and ground state.", "Without spin–orbit coupling, the gap in r²SCAN+rVV10 of a halide of Tl or Pb is typically about 10% too narrow.", "With spin–orbit coupling a gap in r²SCAN+rVV10 is usually too narrow, so it needn't be nearer the real one than the gap without."], "caution": "Some of these results are doubtful; see the notes after them.", "values": {"filled_shells": {"Cs 5p": {"electrons_per_atom": 6.0, "centre_eV": -7.64, "lower_mark_eV": -7.7, "upper_mark_eV": -7.5}, "Pb 6s": {"electrons_per_atom": 2.0, "centre_eV": -6.99, "lower_mark_eV": -8.6, "upper_mark_eV": -1.4}, "Pb 6p": {"electrons_per_atom": 1.4, "centre_eV": null, "lower_mark_eV": null, "upper_mark_eV": -1.7}, "Hg 5d": {"electrons_per_atom": 10.0, "centre_eV": -4.93, "lower_mark_eV": -5.1, "upper_mark_eV": -4.7}, "Br 4p": {"electrons_per_atom": 5.5, "centre_eV": -1.95, "lower_mark_eV": -3.4, "upper_mark_eV": -1.0}}, "shares_within_0.3_eV_of_the_valence_band_top_percent": {"Br 4p": 38, "Pb 6p": 2, "Pb 6s": 1, "the rest": 59}, "shares_within_0.3_eV_of_the_conduction_band_bottom_percent": {"Pb 6p": 72, "Br 4p": 11, "Pb 6s": 1, "the rest": 17}, "shares_of_the_highest_filled_state_percent": {"Br 4p": 43, "Pb 6p": 2, "the rest": 55}, "shares_of_the_lowest_empty_state_percent": {"Pb 6p": 73, "Br 4p": 8, "Pb 6s": 1, "the rest": 18}}, "structure": {"cell": {"a": 9.002, "b": 8.047, "c": 12.092, "beta": 99.62}, "sites": [["Cs", "4i", 0.1766, 0, 0.8104], ["Pb", "4i", 0.3122, 0, 0.3924], ["Hg", "4g", 0, 0.2946, 0], ["Br", "4i", 0.2518, 0, 0.1545], ["Br", "8j", 0.0878, 0.2688, 0.3654]], "relaxed_in": "r²SCAN+rVV10", "starting_structure": "a calculated one from the Alexandria database"}, "ground_state": {"method": "r²SCAN+rVV10", "program": "our DFT code", "energy_above_hull_meV_per_atom": 97, "magnetic_order": "none"}, "notes_on_the_results": {"notes": ["Part of Pb 6p lies far down, among the s bands, which pull its lower mark down to −14.3 eV, and can pull its centre too, which comes out at −4.25 eV, so neither is given as a value.", "The highest energy at which Cs 5p holds most of the states is −7.57 eV, with no empty range between that and the next filled states.", "The rest of the states lies in shells that aren't named, such as most elements' outer s, or in no orbital, as between the atoms. At the valence-band top it is so large that the named shells are a poor description. Most metals' empty p shells aren't projected on, so their neighbours' counts and shares take in part of that weight."]}, "run_times": {"this_property": ["Our DFT code, r²SCAN+rVV10 single point with density of states (12 atoms, 75 k-points, 500-point k-mesh for the density of states): 49 s on 16 vCPUs (Intel Xeon)."]}}